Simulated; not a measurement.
{"formula": "Ba3Dy2P4S16", "space_group": "Pbcn", "property": "relaxed structure and ground state", "method": {"name": "vdW-DF3-opt2", "program": "VASP 6.6.1", "in_general": "The crystal is relaxed with density functional theory in VASP, a plane-wave PAW code, using vdW-DF3-opt2, a nonlocal van der Waals functional, with spin. DFT starts from a learned potential's guess (PET-MAD or PET-OMat) where that lies near the starting structure, and from the starting structure too where the guess goes far. A few collinear magnetic orders are tried wherever a moment survives, and the relaxation keeps the starting symmetry unless such an order lowers it. All this is at 0 K, for perfectly ordered crystals, without zero-point energy, spin–orbit coupling or a Hubbard U. VASP gives the energies, forces and stresses, and our own optimiser moves the atoms and the cell, with the stress corrected for the finite cutoff.", "caveats": ["Holding 4f in the core can leave false steps in formation energy against La and Lu, which keep it in the valence. We haven't measured them in vdW-DF3-opt2. A frozen 4f shell overstates the lanthanides' contraction. In our r²SCAN tests against measured cells, insulators' volumes were typically 2% too large with Pr or Nd and 1 to 2% too small with Dy to Tm, against 0.5% too large with Y, La or Lu.", "Our PAW files hold the 4f electrons of Dy in the core, as those of a trivalent ion, so its 4f moments and levels are left out unless a method treats that shell by name."]}, "notes": ["Dy is calculated as trivalent, with its 4f electrons held in the core, so their moment and levels are left out.", "Holding 4f in the core can leave false steps in formation energy against La and Lu, which keep it in the valence. We haven't measured them in vdW-DF3-opt2. A frozen 4f shell overstates the lanthanides' contraction. In our r²SCAN tests against measured cells, insulators' volumes were typically 2% too large with Pr or Nd and 1 to 2% too small with Dy to Tm, against 0.5% too large with Y, La or Lu."], "values": {"volume_Å3_per_atom": 24.32, "density_g_per_cm3": 3.75, "formation_energy_eV_per_atom": -1.254, "band_gap_eV": 2.21, "least_direct_gap_eV": 2.23, "magnetic_order_without_4f_moments": "none"}, "structure": {"cell": {"a": 18.984, "b": 10.202, "c": 12.556}, "sites": [["Ba", "4c", 0, 0.1192, 0.25], ["Ba", "8d", 0.2281, 0.2145, 0.6138], ["Dy", "8d", 0.0739, 0.371, 0.8877], ["P", "8d", 0.1033, 0.4951, 0.1398], ["P", "8d", 0.1308, 0.0576, 0.9534], ["S", "8d", 0.0148, 0.3863, 0.0991], ["S", "8d", 0.0302, 0.1175, 0.9154], ["S", "8d", 0.0689, 0.3166, 0.6693], ["S", "8d", 0.1465, 0.066, 0.1174], ["S", "8d", 0.1499, 0.1245, 0.3955], ["S", "8d", 0.1536, 0.4331, 0.272], ["S", "8d", 0.1702, 0.4951, 0.513], ["S", "8d", 0.1934, 0.2057, 0.8878]], "relaxed_in": "vdW-DF3-opt2", "starting_structure": "a measured one from the Crystallography Open Database", "before_relaxation": {"space_group": "Pbcn", "cell": {"a": 19.112, "b": 10.265, "c": 12.602}, "sites": [["Ba", "4c", 0, 0.1194, 0.25], ["Ba", "8d", 0.2277, 0.2107, 0.6114], ["Dy", "8d", 0.0734, 0.3718, 0.887], ["P", "8d", 0.1025, 0.495, 0.1398], ["P", "8d", 0.1312, 0.0615, 0.9513], ["S", "8d", 0.0157, 0.3867, 0.0996], ["S", "8d", 0.0315, 0.1185, 0.9146], ["S", "8d", 0.0692, 0.3189, 0.6683], ["S", "8d", 0.1469, 0.0691, 0.1131], ["S", "8d", 0.1502, 0.1175, 0.3944], ["S", "8d", 0.1525, 0.433, 0.2695], ["S", "8d", 0.1681, 0.4938, 0.514], ["S", "8d", 0.1925, 0.207, 0.8854]]}}, "measured": ["The calculation began from the structure of COD 4000670 (Klawitter et al., Chemistry of Materials, 2005, doi:10.1021/cm051860n)."], "notes_on_the_results": {"notes": ["Relaxed Ba₃Dy₂P₄S₁₆: space group Pbcn, 100 atoms in the primitive cell, 24.32 Å³ per atom, 3.75 g/cm³", "Neighbours: Ba1 has 8 S at 3.24 to 3.38 Å [distorted BaS₈ cube]. Ba2 has 9 S at 3.21 to 3.50 Å. Dy has 8 S at 2.74 to 3.00 Å. P1 and P2 have 4 S at 2.02 to 2.09 Å. S1 and S3 have 1 P at 2.06 to 2.08 Å, 2 Dy at 2.80 to 3.00 Å and 1 Ba at 3.27 to 3.33 Å. S2 and S6 have 1 P at 2.02 to 2.06 Å, 1 Dy at 2.74 to 2.90 Å and 1 Ba at 3.24 to 3.35 Å. S4 has 1 P at 2.08 Å and 3 Ba (1 at 3.25, 1 at 3.27 and 1 at 3.29 Å). S5 has 1 P at 2.03 Å and 2 Ba at 3.25 and 3.38 Å. S7 and S8 have 1 P at 2.04 to 2.09 Å, 1 Dy at 2.77 to 2.83 Å and 2 Ba at 3.21 to 3.50 Å. The shortest Ba–P distance is 3.81 Å.", "Formation energy: −1.254 eV per atom, from bcc Ba (space group Im-3m), hcp Dy (space group P6_3/mmc), black P (space group Cmce; measured enthalpies usually start from red P or else from white P, which lies higher) and orthorhombic S₈ (space group Fddd).", "Magnetism: no moments survive from a start with parallel spins. Dy's 4f moment is left out, since its 4f electrons are held in the core.", "Band gap (vdW-DF3-opt2): 2.21 eV, indirect, from Γ to a point near k = (0.05, 0.19, 0.2). At their nearest, the two edges' k-points lie 0.16 Å⁻¹ apart. The least direct gap is 2.23 eV, at a point near k = (0, 0, 0.17). Here k is in the reciprocal axes of the conventional cell."]}, "run_times": {"this_calculation": ["The learned potential PET-OMat, first guess at the structure, which DFT may not use (100 atoms): 16 s on 4 vCPUs (AMD EPYC).", "VASP, vdW-DF3-opt2 single point, 2 runs (100 atoms): 18 min (4 k-points, spin-polarised, light settings) and 28 min (12 k-points) on 32 vCPUs.", "The learned potential PET-OMat, finite-difference Hessian to precondition DFT's relaxation (100 atoms): 23 s on 4 vCPUs (AMD EPYC).", "VASP, vdW-DF3-opt2 relaxation (100 atoms, 4 k-points, 5 steps): 80 min on 32 vCPUs (Intel Xeon).", "VASP, vdW-DF3-opt2 single point with band energies (100 atoms, 4 k-points, bands at 65 k-points): 2.2 h on 32 vCPUs (Intel Xeon).", "Together these used 139 vCPU-hours."]}}